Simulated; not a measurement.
{"property": "core-level binding energies and their shifts (XPS)", "surface": "bare hexagonal La₂O₃(0001)", "species": "Si2Cl6 (hexachlorodisilane), after a reaction on the surface. It is split into Cl4Si2 (bonded to the surface's La and O) and 2 × Cl (bonded to the surface's La). Within the adsorbate 2 Si–Cl bonds opened. Within the slab 2 La–O bonds formed.", "structure_from": "r²SCAN+rVV10 in our DFT code relaxed it, after a search with a learned potential. That search was for the whole adsorbate and met this product on the way, so other products may lie lower, and the barrier to it wasn't calculated. In that functional it lies at -4.63 eV from the clean slab and the free adsorbate.", "series": ["Core levels of the products of the adsorption of Si2Cl6 on bare oxides, changing the oxide"], "slab": "The slab was cut from the bulk crystal, with 2 layers of five planes, of which the lowest is held. Its back is bare and relaxed. Here its cell has 54 O, 36 La, 2 Si and 6 Cl in all, on 1.20 nm², which makes 0.83 of the added species per nm².", "definition": "A binding energy is the energy that takes one electron out of that atom's core shell, with the other electrons relaxed and the nuclei held, as in the main line of an X-ray photoelectron spectrum (XPS). It counts from the clean face's vacuum level, with the substrate's own lines held where they are on the clean face, as spectra are aligned in practice. A measured spectrum counts from the sample's Fermi level, and so lies several eV lower, so it's the distances between the lines here, the substrate's included, that compare with one. A shift is this line less the other, so that a positive one is a higher binding energy. Its initial-state part is the change in the depth of the shell's Kohn–Sham level without a hole, and its final-state part is the rest, which is negative where the hole is better screened. Satellites, multiplets and vibrations are left out.", "method": "Plane-wave PAW DFT in VASP 6.6.1, in r²SCAN, HSE06 and PBEsol, all on that one structure, with a cutoff of 450 eV, real-space projectors, Gaussian smearing of 0.05 eV, the Γ point, and the Coulomb kernel cut off across the vacuum. The PAW files are O, La, Si_GW and Cl_GW. Each energy is the difference of two self-consistent total energies, with and without the hole (ΔSCF). The hole is spherical and has no spin, and the rest of the core is frozen. The runs have no spin. The electron leaves the slab. Our own classical correction turns the thin slab, with a hole in every cell, into a thick solid with one hole. It treats the hole as a charge in a layered dielectric (after Komsa and Pasquarello, Phys. Rev. Lett. 110, 095505, 2013), whose permittivity is the slab's own answer to a field in r²SCAN. With a hole the bands' fillings are held, with few or no empty bands, so VASP's warnings of too few bands and of their order are expected. The energy is minimised until a step gains under 3 meV, or for at most 16 steps (twice, if those still gain over 30), in PBEsol from the ground state's orbitals, and then in each other functional from the last one's. That aims at the state which grows out of the ground state, though where the hole pulls an empty level down, electrons can drift into it. Charges are Bader's, from critic2, and count the hole's own. They're only a rough guide to a shift, since a hole makes its atom's basin swell, and the border between two atoms of one element moves easily. So a species' gain of Bader electrons overstates what the hole draws from the slab, most of all where its atom is bonded to the surface. A bond here is a distance within about 0.4 Å of the sum of two covalent radii.", "scale": "The calculation gives only differences, so each functional is made to match one measured line of each element, which no shift depends on: Si 2p3/2 at 107.1 eV in SiH4 gas (our estimate from the 107.3 eV that Ozaki et al., 2016 give for Si 2p, which we take for the doublet's centre); Cl 2p3/2 at 207.39 eV in HCl gas (as given by Beach, 1985); O 1s at 539.9 eV in H2O gas (as given by Ozaki et al., 2016).", "known_errors": "Our lab check was on OH, water and small molecules on oxides, half of them on TiO₂. r²SCAN missed 14 measured shifts between two lines of one element in one sample by 0.30 eV on average, or 11% of their mean size (HSE06 by 0.31 eV and PBEsol by 0.29 eV), and by 1.1 at most, and had the right sign in 14 of the 14 of 0.2 eV or more. It missed 4 distances between lines of unlike elements by 0.34 eV on average, or 0.16% (HSE06 by 0.26 eV and PBEsol by 0.53 eV), and by 0.5 at most. That met our own marks. It had no case like this one, with such a species on this sort of substrate, so these values' errors may be larger. On the molecules by which we chose the PAW files, r²SCAN's shifts differed on average from those of all-electron PySCF, whose whole core relaxes, by 0.18 eV for Si (7%; 6 molecules; 0.11 eV in the final-state part alone), 0.09 eV for Cl (3%; 7 molecules; 0.03 eV in the final-state part alone) and 0.03 eV for O (2%; 8 molecules; 0.05 eV in the final-state part alone). In tests on a few insulators and semiconductors, a line moved by 0.03 eV on average and 0.16 at most with the holes twice as far apart, at the same coverage (21 holes, in PBEsol); by 0.03 eV on average and 0.10 at most with a thicker slab (9 holes, in PBEsol); by 0.01 eV on average and 0.08 at most with a finer k-mesh (15 holes, in PBEsol); by 0.03 eV on average and 0.13 at most with a cutoff of 600 eV and exact projectors (9 holes, in r²SCAN). Between our thin slabs of one compound, the distance of the substrate's own lines from each other varies by up to about 0.4 eV (0.7 in SrTiO₃). No shift of a surface species from a free molecule was checked against measurements, and such a one also has the error of the face's vacuum level. The lines are for this coverage, and include the field of the species in the other cells. In three PBEsol tests outside metals, a quarter of the coverage moved a line by 0.14 to 0.37 eV, or 14 to 27% of the species' change to the vacuum level. A line also depends on its structure: bonds 0.02 Å shorter moved one molecule's Hf 4f by 0.22 eV.", "not_calculated": "La's line, which charge transfer splits in two.", "substrate": {"about": "Its own lines are of a hole on one atom near the clean slab's middle, which is only 5 Å under its outermost atoms, moved by their initial-state shifts to the mean of that element's atoms there.", "doubt": "The energy of the hole in O was slow to settle, so such a line, and the shifts from it, are less sure.", "binding_energy_eV": {"O 1s": {"r²SCAN": 533.14, "HSE06": 533.09, "PBEsol": 533.43}}, "electronic_permittivity_in_the_slab's_middle_in_r²SCAN": 4.3, "change_of_the_vacuum_level_from_the_clean_face's_in_r²SCAN_eV": 1.19}, "lines": [{"line": "Si 2p3/2", "atom": "Si1", "which_is": "Si in Cl4Si2, bonded to 2 Cl and Si, and to O of the surface", "atoms_like_it_with_itself": 2, "bond_lengths_ang": {"Cl": [2.03, 2.09], "Si": [2.39], "surface O": [1.62]}, "height_over_the_clean_face's_outermost_heavy_atom_ang": 2.2, "doubt": "Its energy was slow to settle, as La₂O₃'s is without a hole too, and so is a little less sure.", "binding_energy_eV": {"r²SCAN": 106.69, "HSE06": 106.85, "PBEsol": 106.56}, "shifts": [{"from": "free Si2Cl6's Si bonded to 3 Cl and Si", "eV": {"r²SCAN": -2.5, "HSE06": -2.44, "PBEsol": -2.49}, "initial-state_part_in_r²SCAN_eV": -1.54, "final-state_part_in_r²SCAN_eV": -0.96}], "in_r²SCAN": {"bader_charge_without_and_with_the_hole_e": [2.32, 1.65], "species'_gain_of_bader_electrons_with_the_hole": 0.34, "correction_for_the_hole's_images_already_included_eV": 3.22}}, {"line": "Cl 2p3/2", "atom": "Cl2", "which_is": "Cl, bonded to 3 La of the surface", "atoms_like_it_with_itself": 1, "bond_lengths_ang": {"surface La": [3.01, 3.17, 3.26]}, "height_over_the_clean_face's_outermost_heavy_atom_ang": 1.6, "doubt": "Its energy was slow to settle, as La₂O₃'s is without a hole too, and so is a little less sure.", "binding_energy_eV": {"r²SCAN": 202.43, "HSE06": 202.45, "PBEsol": 202.47}, "shifts": [{"from": "free Si2Cl6's Cl bonded to Si", "eV": {"r²SCAN": -4.03, "HSE06": -4.01, "PBEsol": -3.95}, "initial-state_part_in_r²SCAN_eV": -2.6, "final-state_part_in_r²SCAN_eV": -1.43}], "in_r²SCAN": {"bader_charge_without_and_with_the_hole_e": [-0.78, -0.01], "species'_gain_of_bader_electrons_with_the_hole": 0.16, "correction_for_the_hole's_images_already_included_eV": 3.07}}, {"line": "Cl 2p3/2", "atom": "Cl3", "which_is": "Cl, bonded to 2 La of the surface", "atoms_like_it_with_itself": 1, "bond_lengths_ang": {"surface La": [2.9, 2.98]}, "height_over_the_clean_face's_outermost_heavy_atom_ang": 1.8, "doubt": "Its energy was slow to settle, as La₂O₃'s is without a hole too, and so is a little less sure.", "binding_energy_eV": {"r²SCAN": 202.16, "HSE06": 202.18, "PBEsol": 202.21}, "shifts": [{"from": "free Si2Cl6's Cl bonded to Si", "eV": {"r²SCAN": -4.3, "HSE06": -4.28, "PBEsol": -4.21}, "initial-state_part_in_r²SCAN_eV": -2.96, "final-state_part_in_r²SCAN_eV": -1.34}], "in_r²SCAN": {"bader_charge_without_and_with_the_hole_e": [-0.78, 0.01], "species'_gain_of_bader_electrons_with_the_hole": 0.17, "correction_for_the_hole's_images_already_included_eV": 3.08}}, {"line": "Cl 2p3/2", "atom": "Cl4", "which_is": "Cl in Cl4Si2, bonded to Si, and to La of the surface", "atoms_like_it_with_itself": 2, "bond_lengths_ang": {"Si": [2.09], "surface La": [3.18]}, "height_over_the_clean_face's_outermost_heavy_atom_ang": 2.7, "doubt": "Its energy was slow to settle, as La₂O₃'s is without a hole too, and so is a little less sure.", "binding_energy_eV": {"r²SCAN": 204.22, "HSE06": 204.27, "PBEsol": 204.19}, "shifts": [{"from": "free Si2Cl6's Cl bonded to Si", "eV": {"r²SCAN": -2.23, "HSE06": -2.19, "PBEsol": -2.24}, "initial-state_part_in_r²SCAN_eV": -1.12, "final-state_part_in_r²SCAN_eV": -1.11}], "in_r²SCAN": {"bader_charge_without_and_with_the_hole_e": [-0.75, -0.01], "species'_gain_of_bader_electrons_with_the_hole": 0.17, "range_of_the_like_atoms'_initial-state_shifts_from_this_one_eV": [0.0, 0.09], "correction_for_the_hole's_images_already_included_eV": 3.25}}, {"line": "Cl 2p3/2", "atom": "Cl5", "which_is": "Cl in Cl4Si2, bonded to Si", "atoms_like_it_with_itself": 2, "bond_lengths_ang": {"Si": [2.03]}, "height_over_the_clean_face's_outermost_heavy_atom_ang": 3.6, "doubt": "Its energy was slow to settle, as La₂O₃'s is without a hole too, and so is a little less sure.", "binding_energy_eV": {"r²SCAN": 204.19, "HSE06": 204.24, "PBEsol": 204.16}, "shifts": [{"from": "free Si2Cl6's Cl bonded to Si", "eV": {"r²SCAN": -2.27, "HSE06": -2.22, "PBEsol": -2.27}, "initial-state_part_in_r²SCAN_eV": -1.32, "final-state_part_in_r²SCAN_eV": -0.95}], "in_r²SCAN": {"bader_charge_without_and_with_the_hole_e": [-0.74, 0.02], "species'_gain_of_bader_electrons_with_the_hole": 0.19, "range_of_the_like_atoms'_initial-state_shifts_from_this_one_eV": [0.0, 0.14], "correction_for_the_hole's_images_already_included_eV": 3.35}}, {"line": "O 1s", "atom": "O6", "which_is": "surface O bonded to 3 La, and to Si of the species", "atoms_like_it_with_itself": 2, "bond_lengths_ang": {"La": [2.55, 2.71, 2.73], "species Si": [1.62]}, "height_over_the_clean_face's_outermost_heavy_atom_ang": 0.7, "doubt": "Its energy was slow to settle, as La₂O₃'s is without a hole too, and so is a little less sure.", "binding_energy_eV": {"r²SCAN": 535.36, "HSE06": 535.38, "PBEsol": 535.42}, "shifts": [{"from": "the substrate's own line", "eV": {"r²SCAN": 2.22, "HSE06": 2.29, "PBEsol": 2.0}, "initial-state_part_in_r²SCAN_eV": 1.46, "final-state_part_in_r²SCAN_eV": 0.76}], "in_r²SCAN": {"bader_charge_without_and_with_the_hole_e": [-1.55, -0.91], "range_of_the_like_atoms'_initial-state_shifts_from_this_one_eV": [0.0, 0.12], "correction_for_the_hole's_images_already_included_eV": 3.08}}, {"line": "O 1s", "atom": "O7", "which_is": "surface O bonded to 4 La", "atoms_like_it_with_itself": 2, "bond_lengths_ang": {"La": [2.34, 2.35, 2.36, 2.38]}, "height_over_the_clean_face's_outermost_heavy_atom_ang": -1.3, "doubt": "Its energy was slow to settle, as La₂O₃'s is without a hole too, and so is a little less sure.", "binding_energy_eV": {"r²SCAN": 532.91, "HSE06": 532.91, "PBEsol": 533.22}, "shifts": [{"from": "the substrate's own line", "eV": {"r²SCAN": -0.23, "HSE06": -0.18, "PBEsol": -0.21}, "initial-state_part_in_r²SCAN_eV": -0.36, "final-state_part_in_r²SCAN_eV": 0.13}], "in_r²SCAN": {"bader_charge_without_and_with_the_hole_e": [-1.35, -0.85], "range_of_the_like_atoms'_initial-state_shifts_from_this_one_eV": [0.0, 0.06], "correction_for_the_hole's_images_already_included_eV": 2.85}}], "agreement_of_the_functionals": {"shifts_whose_sign_they_agree_on": 7, "shifts_whose_sign_they_disagree_on": 0, "their_mean_span": "0.09 eV, or 4% of the shifts' mean size"}, "clean_face's_top_atoms'_binding_energies_in_r²SCAN_eV": ["O bonded to 3 La, 0.0 Å deep: 533.11", "O bonded to 6 La, 2.1 Å deep: 532.89"], "structure": {"about": "In Å, with z along the outward normal. The atoms with lines are numbered, and the rest of the species and the slab's nearest atoms follow.", "cell_ang": [[11.786, 0.0, 0.0], [-5.893, 10.207, 0.0], [0.0, 0.0, 24.0]], "atoms": ["Si1 0.00 0.00 0.00", "Cl2 2.26 2.67 -0.65", "Cl3 1.56 -3.43 -0.41", "Cl4 -1.43 -1.44 0.50", "Cl5 1.45 -0.11 1.41", "O6 0.47 -0.35 -1.50", "O7 2.73 2.81 -3.48", "Si -1.18 2.07 -0.05", "Cl -0.62 3.52 1.27", "Cl -3.17 1.64 0.45", "O -1.26 2.63 -1.57", "La 2.67 2.81 -5.82", "La 0.72 1.68 -3.03", "La 4.58 1.60 -2.67", "La 2.53 5.06 -2.71", "La -1.43 -1.90 -2.65", "La 2.52 -1.78 -2.60", "O -0.89 -6.03 -4.32", "O 2.26 0.08 -4.02", "O 0.18 3.91 -4.07", "La 0.55 -5.16 -2.62", "O 2.65 -4.05 -3.21", "La -3.46 1.60 -2.73", "O -1.18 0.61 -4.20", "O 0.32 -2.61 -4.11", "O 6.44 2.76 -2.03", "O 4.42 6.10 -2.05", "O -3.36 -0.67 -2.39"]}, "run_times": ["the ground state of a slab in VASP, in PBEsol and then r²SCAN and then HSE06, with its answer to a field (98 atoms): 3,568 s on 16 vCPUs (Intel Xeon).", "a core hole of a slab in VASP, in PBEsol and then r²SCAN and then HSE06, 7 runs (98 atoms): 1,998 to 2,373 s each on 16 vCPUs (AMD EPYC, Intel Xeon)."]}